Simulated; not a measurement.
{"property": "binding of a point defect to a dislocation", "host": "GaP", "host_structure": "zinc-blende", "dislocation": "perfect 60° dislocation", "burgers_vector": "1/2⟨110⟩, 3.86 Å long", "line": "⟨110⟩", "glide_plane": "{111}", "core": "Ga core", "form": "glide set, with a 5/7 ring and a single period (rings as seen along the line)", "defect": "Ga vacancy", "series": ["Substitutes for Ga, and its vacancy, at the perfect 60° dislocation (Ga core) in GaP, by defect", "Ga vacancy at the dislocations of GaP, by dislocation"], "definition": "The defect's energy in the perfect crystal less that at its best place found at the core, each over the same cell without it, so that a positive value means attraction. The defect is defined by the atoms added and removed, and may take any shape. The main value has the Fermi level at the middle of each method's own gap, and on each side the charge that HSE06 makes stable there, among those found. The cores' own bands keep their filling.", "cell": "A periodic cell of 576 atoms, 15.4 Å long along the line, has two straight dislocations of opposite sign. Each lies 19 Å from the nearest other, and the cell was strained to cancel its mean stress, except along the line. They were begun undissociated, and the cell is too small for widely split partials. The two cores are chemically unlike, and can carry opposite charges, which shifts each one's electrostatic potential. One dislocation takes the defect.", "method": "Plane-wave PAW DFT in our DFT code, at 0 K, with no vibrations or spin–orbit coupling. Every run has a cutoff of 330 eV (the middle of its fade, and below the program's default for many elements) and Gaussian smearing of 0.01 eV. r²SCAN relaxed the structures, at its own lattice. The values in HSE06 and a dielectric-dependent r²SCAN hybrid (10.7% exact exchange, which is 1/ε∞ in r²SCAN) are single points on those. Each supercell's energy follows our DFT code's search for lower electronic states, magnetic ones included. The reference is a perfect supercell of 576 atoms with the same length along the line. Forces are under 0.02 eV/Å, at the k-point (¼, ¼, ¼). Charged cells have Kumagai and Oba's correction, with r²SCAN's static permittivity (a mean of 11.4), and the two cells are aligned by the potential at the atoms farthest from the cores. A charge counts only where our own test finds its carriers bound to the defect, and not spread through the cell or along a core. A carrier that only a hybrid's own relaxation would trap is missed.", "search": "At the core the learned potential PET-MAD made 56 relaxations, from unlike sites and from random leaps. At each charge of the main search another learned potential relaxed 36 starts. In 160 more in all, a neighbour had filled the vacancy. DFT relaxed 39 structures: the lowest of those and some sites picked for their strain or bonding, and at other charges its own lowest and some with a bond opened. The perfect crystal was searched likewise, with 22 in DFT.", "known_errors": "This kind of calculation missed its small check against measurements. In Si, r²SCAN binds neutral O 44% and neutral B 90% more strongly than measured, and neutral Au 53% more weakly, though measurements average over sites. A weaker check of sites, mostly against images of nitride alloys, passed with 9 of 10: in eight cases in GaN, AlN and diamond (four from one experiment) r²SCAN puts the solute on the observed side of the core, as its size alone would, and in GaN it picks the dislocation that gathers more Al, but not the one that gathers more Mg. Binding energies in other hosts, and the charge levels, are unchecked. In 15 repeats, a cell with 1.8 times the atoms changed r²SCAN's binding by 0.025 eV (3%) on average, and by up to 0.08 eV (20%) for a charged dopant in GaAs. In 5, a longer line changed it by 0.016 eV (1%) on average. In 29 random cases, two searches from different seeds, one twice as wide and neither with exchanges of atoms, gave main values within 0.05 eV in 25. For a vacancy and an interstitial in SiC they differed by 0.6 and 0.7 eV (19 and 66%). In 6 cases the energy at some charge differed by over 0.1 eV, so the other charges and the levels are less sure. On 67 bindings in 14 semiconductors, r²SCAN in VASP differed by 0.024 eV (2%) on average, and at most by 0.18 eV (43%), for Cu in InP. That leaves out five in which VASP ended in another spin state, and those in which it gave no value. In 58 tests of r²SCAN, PBEsol and RPBE on small cells, these settings gave forces within 0.5% of those at 600 eV with the default cores.", "doubts": ["A charged defect's binding here includes the electrostatic potential of a charged line, which depends on the distance to the other core, and in a real crystal on its screening."], "charge": {"at_the_core": -1, "in_the_perfect_crystal": -2}, "binding_energy_eV": {"r²SCAN": 2.73, "HSE06": 3.05, "dielectric-dependent r²SCAN hybrid": 2.89}, "agreement": "All find attraction. They span 0.32 eV, or 11% of their mean size.", "by_charge": {"+3": {"r²SCAN at the core": "leaves holes in a band", "r²SCAN in the perfect crystal": "1 P + 3 Ga at 2.30–2.83 Å from the defect's middle, 0.0 μB"}, "+2": {"r²SCAN at the core": "not calculated", "r²SCAN in the perfect crystal": "1 P + 3 Ga at 2.32–2.56 Å from the defect's middle, 1.0 μB"}, "+1": {"r²SCAN at the core": "2 P at 1.24–2.13 Å from the defect's middle, 0.0 μB", "r²SCAN in the perfect crystal": "2 Ga + 1 P at 1.96–2.37 Å from the defect's middle, 0.0 μB", "binding_eV": {"r²SCAN": 2.46, "HSE06": 2.45}}, "0": {"r²SCAN at the core": "2 P at 1.93–2.03 Å from the defect's middle, 1.0 μB", "r²SCAN in the perfect crystal": "3 Ga + 1 P at 1.92–2.35 Å from the defect's middle, 1.0 μB", "binding_eV": {"r²SCAN": 3.13}}, "−1": {"r²SCAN at the core": "2 P at 1.86–2.09 Å from the defect's middle, 0.0 μB", "r²SCAN in the perfect crystal": "4 P at 2.20–2.24 Å from the defect's middle, 0.0 μB", "binding_eV": {"r²SCAN": 3.07, "HSE06": 3.43}}, "−2": {"r²SCAN at the core": "2 P + 1 Ga at 1.87–2.25 Å from the defect's middle, 1.0 μB", "r²SCAN in the perfect crystal": "4 P at 2.15–2.33 Å from the defect's middle, 1.0 μB", "binding_eV": {"r²SCAN": 2.31}}, "−3": {"r²SCAN at the core": "2 P + 1 Ga at 1.91–2.16 Å from the defect's middle, 0.0 μB", "r²SCAN in the perfect crystal": "4 P at 2.14–2.15 Å from the defect's middle, 0.0 μB", "binding_eV": {"r²SCAN": 2.17, "HSE06": 2.28}}}, "charge_levels": {"about": "Transitions between the charges that count, in eV above the perfect crystal's valence edge, so with no shallow, hydrogen-like ones. HSE06 has only the charges that r²SCAN makes stable, or nearly so, in or near its gap, at the core or in the crystal. The core's are given only within the window in which the clean core stays neutral, as judged by the clean array's bands and by opening or forming a bond to trap two carriers, with like trials of one. Here it's narrowed by a deeper trap, which separate runs found by relaxing a guest's charged form without the guest.", "r²SCAN": {"crystal's_gap": 1.85, "in_the_perfect_crystal": {"+3/+1": 0.11, "+1/−2": 0.65, "−2/−3": 0.9}, "window": [0.22, 1.11], "at_the_core": {"+1/0": 0.3, "0/−1": 0.46}, "binding_eV_with_the_Fermi_level_at_the_window's_ends": [2.46, 2.34]}, "HSE06": {"crystal's_gap": 2.23, "in_the_perfect_crystal": {"+3/+1": 0.37, "+1/−2": 1.01, "−2/−3": 1.12}, "window": [0.28, 1.47], "at_the_core": {"+1/−1": 0.66}, "binding_eV_with_the_Fermi_level_at_the_window's_ends": [2.26, 2.35]}}, "by_place": {"about": "r²SCAN's binding at each unlike place that it relaxed, with the charge −3 there and in the perfect crystal. It leaves out 3 where the defect didn't hold that charge or the other dislocation changed, which may be lower.", "columns": ["x from the core's middle (Å)", "y", "the clean site's volume (% over the crystal's)", "nearest atoms", "binding (eV)"], "rows": [[-0.2, 1.0, 18.7, "2 P + 1 Ga at 1.91–2.16 Å from the defect's middle", 2.17], [-1.5, 0.4, 18.7, "1 P + 1 Ga at 1.37–1.58 Å from the defect's middle", 1.94], [-0.2, 1.0, 18.7, "2 P at 1.85–2.05 Å from the defect's middle", 1.61], [1.9, 0.9, 0.0, "3 P at 2.09–2.23 Å from the defect's middle", 1.16], [-9.1, -8.9, 0.2, "4 P at 2.13–2.17 Å from the defect's middle", -0.02, "between the dislocations"]]}, "structures_in_r²SCAN": {"about": "Of the main states. Atoms are given in Å from the middle of the defect, with z along the line, and at the core y normal to {111}. The crystal's nearest neighbours are 2.36 Å apart.", "clean_core": {"period_ang": 3.86, "in_7.71_ang_of_line": {"rings_of_3_4_5_or_7_atoms": {"5": 2, "7": 6}, "atoms_without_their_four_usual_neighbours": {"Ga bonded to 1 Ga and 2 P": 2, "Ga bonded to 1 Ga and 3 P": 2}}, "shortest_and_longest_bonds_ang": {"Ga–P": [2.28, 2.56], "Ga–Ga": [2.41, 2.41]}, "least_and_greatest_bond_angle_deg": [93, 143]}, "at_the_core": {"ang_from_the_core's_middle": 1.1, "side": "the extra half-plane's (compressed)", "nearest_atoms": "2 P at 1.86–2.09 Å from the defect's middle", "moment_added_to_the_cell_muB": 0.0, "charge_correction_eV": 0.06, "atoms": ["P -1.54 -1.03 -0.16", "P -0.30 1.83 -0.97", "Ga 2.61 -0.09 0.65", "Ga -1.36 2.73 0.93", "Ga -3.00 -0.45 1.53", "Ga 1.70 2.90 -1.09", "P 3.11 -1.20 -1.30", "Ga -1.28 -3.37 0.07", "Ga -2.96 -0.41 -2.02", "P 2.76 2.17 0.86", "P -0.35 2.11 2.97", "Ga -0.05 0.09 -3.68", "Ga -0.04 0.01 3.88", "Ga 2.26 -0.15 -3.19", "P -3.48 1.90 1.32", "Ga -1.38 2.94 -2.67", "P 3.10 -1.19 2.60"]}, "in_the_perfect_crystal": {"nearest_atoms": "4 P at 2.15–2.33 Å from the defect's middle", "ang_off_its_site": 0.0, "host_atoms_that_moved_over_0.3_bonds": 0, "moment_added_to_the_cell_muB": 1.0, "charge_correction_eV": 0.26, "atoms": ["P 0.02 2.15 -0.04", "P -2.02 -0.74 -0.04", "P 1.04 -0.73 1.75", "P 1.09 -0.77 -1.91", "Ga -1.05 3.08 1.81", "Ga -3.26 -0.04 1.81", "Ga 0.06 -0.04 3.74", "Ga 3.23 -0.04 1.95", "Ga 1.11 -3.04 1.95", "Ga 2.12 3.13 0.00", "Ga -3.30 -0.04 -1.84", "Ga -2.25 -3.04 0.00", "Ga -1.06 3.13 -1.84", "Ga 1.08 -3.11 -1.89", "Ga 3.30 0.02 -1.89", "Ga -0.02 0.01 -3.82"]}}, "run_times": ["r²SCAN relaxation of the host alone in the dipole's cell, with a search for lower electronic states, in our DFT code (576 atoms): 45 s on one H100.", "a search of a defect's sites and shapes, with the learned potential PET-MAD, 2 runs (576 atoms): 156 to 193 s each on 16 vCPUs (AMD EPYC, Intel Xeon).", "r²SCAN relaxation of the defect in the dipole's cell, with a search for lower electronic states, in our DFT code, 39 runs (575 atoms): 44 to 248 s each on one H100.", "relaxations with a learned potential, and not DFT, 23 runs (575 atoms): 3 to 15 s each on one shared H100.", "HSE06 single point of the defect in the dipole's cell, with a search for lower electronic states, in our DFT code, 4 runs (575 atoms): 85 to 98 s each on one H100.", "HSE06 single point of the host alone in the dipole's cell, with a search for lower electronic states, in our DFT code (576 atoms): 85 s on one H100.", "r²SCAN relaxation of carriers that the clean core traps, in the dipole's cell, with a search for lower electronic states, in our DFT code, 6 runs (576 atoms): 64 to 160 s each on one H100.", "HSE06 single point of carriers that the clean core traps, in the dipole's cell, with a search for lower electronic states, in our DFT code, 2 runs (576 atoms): 90 to 91 s each on one H100.", "r²SCAN relaxation of the host after the guest has left, in the dipole's cell, with a search for lower electronic states, in our DFT code (576 atoms): 53 s on one H100.", "dielectric-dependent r²SCAN hybrid single point of the defect in the dipole's cell, with a search for lower electronic states, in our DFT code (575 atoms): 123 s on one H100.", "dielectric-dependent r²SCAN hybrid single point of the host alone in the dipole's cell, with a search for lower electronic states, in our DFT code (576 atoms): 116 s on one H100.", "r²SCAN relaxation of the host alone in the perfect supercell, with a search for lower electronic states, in our DFT code (576 atoms): 35 s on one H200.", "r²SCAN relaxation of the defect in the perfect supercell, with a search for lower electronic states, in our DFT code, 22 runs (575 atoms): 43 to 297 s each on one H100.", "HSE06 single point of the defect in the perfect supercell, with a search for lower electronic states, in our DFT code, 5 runs (575 atoms): 87 to 127 s each on one H100.", "HSE06 single point of the host alone in the perfect supercell, with a search for lower electronic states, in our DFT code (576 atoms): 79 s on one H200.", "dielectric-dependent r²SCAN hybrid single point of the defect in the perfect supercell, with a search for lower electronic states, in our DFT code (575 atoms): 131 s on one H100.", "dielectric-dependent r²SCAN hybrid single point of the host alone in the perfect supercell, with a search for lower electronic states, in our DFT code (576 atoms): 112 s on one H200."]}